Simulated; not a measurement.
{"conductor": "RuAl (CsCl type)", "space_group": "Pm-3m (221)", "shape": "a free-standing wire along [111]", "atoms_in_the_bare_cut's_repeat": "Al14Ru14", "nominal_diameter_nm_at_r²SCAN's_lattice": 0.96, "series": ["The wires of RuAl (CsCl type) along [111]"], "about": "The ballistic conductance counts the channels that are open along the current, with the atoms at rest. It's the most that this perfect periodic structure could pass, with ideal contacts, and isn't a resistivity: a real line conducts far less once it's longer than a mean free path, and roughness can scatter its surface's states most.", "method": "Plane-wave PAW DFT in VASP, in r²SCAN, PBEsol and RPBE, at 450 eV, with the datasets Al and Ru_pv, about 11 Å of vacuum and no dipole correction. The structure is r²SCAN's, and in PBEsol and RPBE it's scaled evenly to that method's own bulk volume, without being relaxed again. The self-consistent run, which gives the work function, has a Gaussian smearing of 0.06 eV, and k-points that span 60 Å or more. In its fixed potential we took the bands and their slopes at 39 k-points in r²SCAN, on a mesh that is 3 times as fine near the Fermi level. Our own script then continued each level linearly across its cell of that mesh, found the chemical potential at 300 K, and averaged the number of open channels over the electrons' energies. The bulk's values are calculated likewise, along the same direction. The nominal diameter and cross-section are those of a cylinder that holds the conductor's atoms at the bulk's mean volume for an atom. The excess energy is at 0 K, over as much of the bulk crystal as its atoms make. 1 fΩ m² is 10⁻¹⁵ Ω m², and one quantum is 77.5 µS.", "structure_found_by": "Of the round cuts of about this diameter through the crystal, we took the one that breaks the fewest bonds for its girth and keeps near the formula, by a count of bonds and not by DFT. It keeps r²SCAN's bulk lattice along its axis, in the shortest repeat. PBEsol relaxed all its atoms, both as cut and from a shaken start with no symmetry. The shaken one ended no lower, to within 9 meV, so r²SCAN then relaxed the other. Longer repeats and other packings weren't searched, so it needn't be the lowest form, and a real wire might reconstruct or break up. r²SCAN's relaxation has 0.1 eV of smearing, and k-points that span 40 Å or more. With those it also tried a start with parallel moments and one with mixed signs. The cell is 0.087 eV lower with moments, so it was relaxed again with them, and the other methods start from those. Each method's final run also started from larger moments, whose state is taken, with no further relaxation, if it's over 3 meV lower. r²SCAN was also searched again with its final run's settings, from parallel and mixed moments, and the lowest settled state is taken if it's over 3 meV lower, in that method alone and with no further relaxation. Another magnetic order may be lower still.", "tests": "Our sums gave free electrons' exact conductance within 1% in one, two and three dimensions, but they can miscount at a node or a small gap, usually upwards, unless the mesh there is very fine. Several metals' bulk conductances are within about 1% of those that a second code, our DFT code, gave by another method, and CoSi's and CuAl2's within 3%. A finer mesh moved most tested bulks' by at most about 1%. In six wires, of Cu, Ru, Mo, NiAl, CoSi and NbAs, a cutoff of 600 eV, 5 Å more vacuum or denser k-points in the self-consistent run moved r²SCAN's conductance by at most 1.3%, its excess energy by 0.2% and its work function by 0.09 eV (2%). Two other settings matter more. ", "lab_check": "The conductance hasn't been checked against measurements. The work functions missed our check, on 24 clean faces of ten elements, in films of 1.5 nm or more, against Derry, Kern and Worth's recommended values (as arXiv:1902.07811 quotes them). On average r²SCAN's were 0.28 eV (5.9%) off, PBEsol's 0.20 eV (4.2%) and RPBE's 0.41 eV (8.7%), mostly too low, where our mark was 5%. Their changes between faces were 38 to 43% off, against a mark of 35%, though about 89% had the right sign.", "doubts": ["Some of these results are doubtful; see the notes after them."], "results": {"r²SCAN": {"ballistic_conductance_along": {"[111]": {"in_quanta_of_2e2_over_h": 4.79, "per_area_of_the_cross_section_per_fOhm_m2": 0.515, "the_bulk's_per_fOhm_m2": 1.39, "over_the_bulk's": 0.371, "quanta_with_the_chemical_potential_shifted_by_eV": {"-0.2": 5.53, "-0.1": 5.34, "+0.1": 3.88, "+0.2": 5.73}, "percent_in_the_up_spin": 42, "conductivity_over_the_bulk's_if_all_states_had_one_lifetime": 0.198}}, "density_of_states_at_the_chemical_potential_per_eV_and_atom_of_the_conductor": 0.712, "the_bulk's_density_of_states": 0.773, "work_function_eV": 4.52, "excess_energy_eV_per_atom": 0.928, "excess_energy_per_nominal_surface_J_m2": 2.68, "moments_in_the_atoms'_spheres_muB": {"least": -0.02, "most": 0.7, "sum": 5.12}}, "PBEsol": {"lengths_scaled_by": 0.9978, "ballistic_conductance_along": {"[111]": {"in_quanta_of_2e2_over_h": 5.64, "per_area_of_the_cross_section_per_fOhm_m2": 0.61, "the_bulk's_per_fOhm_m2": 1.39, "over_the_bulk's": 0.438, "quanta_with_the_chemical_potential_shifted_by_eV": {"-0.2": 5.84, "-0.1": 6.09, "+0.1": 5.59, "+0.2": 3.91}, "percent_in_the_up_spin": 49, "conductivity_over_the_bulk's_if_all_states_had_one_lifetime": 0.178}}, "density_of_states_at_the_chemical_potential_per_eV_and_atom_of_the_conductor": 1.13, "the_bulk's_density_of_states": 0.794, "work_function_eV": 4.58, "excess_energy_eV_per_atom": 0.965, "excess_energy_per_nominal_surface_J_m2": 2.8, "moments_in_the_atoms'_spheres_muB": {"least": 0.0, "most": 0.28, "sum": 1.76}}, "RPBE": {"lengths_scaled_by": 1.0125, "ballistic_conductance_along": {"[111]": {"in_quanta_of_2e2_over_h": 5.25, "per_area_of_the_cross_section_per_fOhm_m2": 0.552, "the_bulk's_per_fOhm_m2": 1.35, "over_the_bulk's": 0.409, "quanta_with_the_chemical_potential_shifted_by_eV": {"-0.2": 5.7, "-0.1": 5.94, "+0.1": 5.21, "+0.2": 4.27}, "percent_in_the_up_spin": 46, "conductivity_over_the_bulk's_if_all_states_had_one_lifetime": 0.18}}, "density_of_states_at_the_chemical_potential_per_eV_and_atom_of_the_conductor": 1.09, "the_bulk's_density_of_states": 0.855, "work_function_eV": 4.37, "excess_energy_eV_per_atom": 0.807, "excess_energy_per_nominal_surface_J_m2": 2.27, "moments_in_the_atoms'_spheres_muB": {"least": -0.01, "most": 0.42, "sum": 2.76}}, "PBEsol+SOC": {"no_result": "It's magnetic in PBEsol, and we added spin–orbit coupling only where there are no moments."}}, "agreement_on_the_conductance_per_area": {"[111]": {"range_across_methods_as_percent_of_their_mean": 17, "it_is": "below the bulk's in every method"}}, "inside_the_wire": {"about": "In r²SCAN. The shares of the conductance along [111] weigh each state by its projections on the atoms' spheres, which favour d orbitals.", "a_bond_joins_atoms_of_the_ideal_cut_within_A": 3.1, "percent_of_the_bulk's_bonds_lost": 27, "mean_change_in_a_bond's_length_percent": -1.5, "widest_distance_across_between_nuclei_A": 8.5, "percent_of_atoms_that_lost_a_bond": 71, "percent_of_the_conductance_on_those": 81}, "structure_in_r²SCAN": {"repeat_A": [[5.1668, 0.0, 0.0]], "currents'_directions": {"[111]": [1.0, 0.0, 0.0]}, "atoms_A": [["Ru", -0.018, 5.539, 7.553], ["Al", 2.56, 5.556, 7.524], ["Ru", 1.74, 4.36, 9.595], ["Al", 4.328, 4.344, 9.623], ["Ru", 3.445, 3.194, 7.56], ["Al", 0.862, 6.716, 9.594], ["Al", 0.862, 3.183, 7.554], ["Ru", 3.445, 6.706, 9.587], ["Ru", 1.752, 4.377, 5.421], ["Al", 4.342, 4.332, 5.45], ["Ru", 1.752, 7.967, 7.493], ["Al", 4.342, 7.964, 7.547], ["Ru", 3.389, 6.727, 5.496], ["Al", 0.791, 6.727, 5.496], ["Ru", -0.032, 5.521, 11.727], ["Al", 2.544, 5.57, 11.698], ["Ru", -0.032, 1.934, 9.656], ["Al", 2.544, 1.935, 9.599], ["Ru", 0.07, 9.074, 9.662], ["Ru", 0.07, 1.945, 5.546], ["Al", 2.674, 9.082, 9.548], ["Al", 2.674, 2.04, 5.482], ["Ru", 3.502, 3.173, 11.651], ["Al", 0.934, 3.173, 11.652], ["Ru", 1.653, 7.957, 11.601], ["Ru", 1.653, 0.825, 7.483], ["Al", 4.217, 7.859, 11.665], ["Al", 4.216, 0.818, 7.6]], "their_moments_muB": [0.15, -0.01, 0.15, -0.01, 0.2, -0.02, -0.02, 0.2, 0.23, -0.02, 0.23, -0.02, 0.55, -0.01, 0.23, -0.02, 0.23, -0.02, 0.72, 0.72, -0.02, -0.02, 0.56, -0.01, 0.72, 0.72, -0.02, -0.02]}, "notes_on_the_results": {"doubts": ["It has moments in r²SCAN, unlike the bulk in these runs. r²SCAN tends to overestimate a metal's moments, so they may be too large or spurious.", "The methods differ by over half on the largest moment, which is part of their spread."]}, "run_times": ["r²SCAN relaxation of a bulk crystal, in VASP (2 atoms): 20 s on 16 vCPUs (AMD EPYC).", "r²SCAN bands of a bulk crystal, in VASP (2 atoms): 431 s on 16 vCPUs (Intel Xeon).", "PBEsol relaxation of a bulk crystal, in VASP, 2 runs (2 atoms): 6 to 12 s each on 16 vCPUs (AMD EPYC, Intel Xeon).", "PBEsol bands of a bulk crystal, in VASP (2 atoms): 132 s on 16 vCPUs (Intel Xeon).", "RPBE relaxation of a bulk crystal, in VASP, 2 runs (2 atoms): 7 to 16 s each on 16 vCPUs (AMD EPYC).", "RPBE bands of a bulk crystal, in VASP (2 atoms): 176 s on 16 vCPUs (Intel Xeon).", "PBEsol bands with spin–orbit coupling of a bulk crystal, in VASP (2 atoms): 924 s on 16 vCPUs (AMD EPYC).", "PBEsol relaxation of a wire, in VASP, 2 runs (28 atoms): 369 to 423 s each on 32 vCPUs (AMD EPYC, Intel Xeon).", "r²SCAN relaxation of a wire, in VASP, 2 runs (28 atoms): 684 to 1,633 s each on 32 vCPUs (AMD EPYC).", "r²SCAN single point of a wire, in VASP, 5 runs (28 atoms): 581 to 4,445 s each on 32 vCPUs (AMD EPYC, Intel Xeon).", "r²SCAN bands of a wire, in VASP (28 atoms): 3,215 s on 32 vCPUs (AMD EPYC).", "r²SCAN single point of a bulk crystal, in VASP (2 atoms): 97 s on 16 vCPUs (AMD EPYC).", "PBEsol bands of a wire, in VASP (28 atoms): 2,440 s on 32 vCPUs (AMD EPYC).", "PBEsol single point of a wire, in VASP (28 atoms): 538 s on 32 vCPUs (AMD EPYC).", "PBEsol single point of a bulk crystal, in VASP (2 atoms): 22 s on 16 vCPUs (AMD EPYC).", "RPBE bands of a wire, in VASP (28 atoms): 2,487 s on 32 vCPUs (Intel Xeon).", "RPBE single point of a wire, in VASP (28 atoms): 623 s on 32 vCPUs (AMD EPYC).", "RPBE single point of a bulk crystal, in VASP (2 atoms): 40 s on 16 vCPUs (Intel Xeon)."]}